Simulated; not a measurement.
{"formula": "BaSrCa2", "space_group": "Cm", "property": "orbital make-up of the electronic states", "method": {"name": "r²SCAN, with Löwdin's projections of the states", "program": "our DFT code", "known_error": "In our tests on 61 crystals, our DFT code and VASP agreed within 0.05 eV on a centre and 1 point on a share nine times in ten, but another choice of orbitals often changes a share by 10 to 60% of itself, and typically moves a centre by 0.1 eV, or by 0.3 for an early metal's d and 0.7 for a metal's p."}, "notes": ["Our DFT code projects the states on free atoms' orbitals, made orthogonal by Löwdin's method, and our own script averages over energy, so counts and shares are approximate.", "A shell's centre is the mean energy of the middle 80% of its filled states, over all its element's atoms, and its marks are the means around their 10% and 90% points. Its count includes its share of the bonds, so a formally empty shell has one too.", "Energies are from the Fermi level, and states are counted down to −17 eV. A shell may have gaps between its marks, so its centre is a mean and needn't be a level. Weight in a distant band can pull a mark far out, and the centre too.", "Densities of states are of both spins, and are converged to about 5%, except beside narrow peaks and in dips. Those at the Fermi level are averaged over about 0.1 eV, so beside a steep edge they take in its tail.", "The rest of the states lies in shells that aren't named, such as most elements' outer s, or in no orbital, as between the atoms. Most metals' empty p shells aren't projected on, so their neighbours' counts and shares take in part of that weight.", "The empty d shells of Ba, Sr and Ca are projected on for the shares, and not for the counts.", "The d shells of Ba, Sr and Ca are wide enough to take in part of the neighbours' states, so their weight at the Fermi level can be too high.", "These states are calculated without spin–orbit coupling, which would split Ba 5p."], "values": {"filled_shells": {"Ba 5p": {"electrons_per_atom": 6.0, "centre_eV": -14.51, "lower_mark_eV": -14.7, "upper_mark_eV": -14.4}}, "states_at_the_fermi_level_per_eV_per_atom": 0.6, "mean_states_per_eV_per_atom_in_ranges_from_the_fermi_level": {"−1.5 to 0 eV": 0.88, "−0.3 to 0 eV": 0.78, "0 to 0.3 eV": 1.21, "0 to 1.5 eV": 1.51}, "shares_at_the_fermi_level_percent": {"Ba 5d": 33, "Ca 3d": 27, "Sr 4d": 20, "the rest": 19}, "states_at_the_fermi_level_per_eV_per_atom_of_its_element": {"Ba 5d": 0.79, "Sr 4d": 0.49, "Ca 3d": 0.33}}, "structure": {"cell": {"a": 13.879, "b": 4.187, "c": 7.327, "beta": 99.66}, "sites": [["Ba", "2a", 0, 0, 0], ["Sr", "2a", 0.2418, 0, 0.7313], ["Ca", "2a", 0.4923, 0, 0.491], ["Ca", "2a", 0.7527, 0, 0.2501]], "relaxed_in": "r²SCAN", "starting_structure": "a calculated one from the Alexandria database"}, "ground_state": {"method": "r²SCAN", "program": "our DFT code", "energy_above_hull_meV_per_atom": null, "magnetic_order": "ferrimagnetic"}, "notes_on_the_results": {"notes": ["Within 1.5 eV of the Fermi level the density of states, per eV and atom and averaged over about 0.1 eV, is highest (2.49) at +1.45 eV. Within 1.5 eV of the Fermi level it is lowest (0.53) at −0.05 eV.", "The remaining notes are on the crystal's structure and ground state.", "The spin density's absolute value adds up to 2.01 μB per formula unit, and the moments within atomic spheres, without their signs, to 0.03. Before it's relaxed, this state lies 31 meV per atom below the one without spin. DFT often gives a metal weak moments that the real one lacks, so this one's may not be real.", "The energy above the hull has no value, since the competing phases weren't searched for spins that no one atom holds, which could lower them too."]}, "run_times": {"this_property": ["Our DFT code, r²SCAN single point with density of states, 2 runs (4 atoms, 405 k-points, 2,304-point k-mesh for the density of states, spin-polarised): 18 to 25 min each on 4 vCPUs (Intel Xeon).", "Our DFT code, r²SCAN single point with density of states, 2 runs (4 atoms, 405 k-points, 2,304-point k-mesh for the density of states, spin-polarised): 4.9 to 6.1 min each on 16 vCPUs (Intel Xeon).", "Together these used 5.8 vCPU-hours.", "Of these, the runs added for the analysis of the shells (methods run: r²SCAN) used 2.8 vCPU-hours.", "Of these, the runs added for the analysis of the Fermi level (methods run: r²SCAN) used 3.0 vCPU-hours.", "A calculation may also rest on runs that weren't added for it."]}}